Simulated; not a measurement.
{"formula": "Nb3Sb", "space_group": "Pm-3n", "property": "electron–phonon coupling and superconductivity", "method": {"name": "Harmonic phonons and their coupling to the electrons by linear response in PBEsol, with spin–orbit coupling, and then the isotropic Eliashberg equations, with an assumed μ* of 0.13, the conventional value (arXiv:cond-mat/9604124), which we take at the phonons' root mean square energy", "program": "dft", "known_error": "In our tests on 11 heavy superconductors it gave 0.4 to 3.4 times the measured transition temperatures, and typically 0.8 times."}, "notes": ["The mesh of phonons stands for a supercell 16 Å wide. The electrons' smearing of 0.4 eV, with which the phonons were calculated, can hide a weak charge-density wave. For the sums over the Fermi surface, the phonons and their coupling were interpolated onto a much denser mesh.", "A transition temperature of zero means that none was found down to 0.1 K.", "It's in PBEsol since we don't run r²SCAN's linear response with spin–orbit coupling."], "caution": "Some of these results are doubtful; see the notes after them.", "structure": {"cell": {"a": 5.281}, "sites": [["Nb", "6c", 0.25, 0, 0.5], ["Sb", "2a", 0, 0, 0]], "relaxed_in": "r²SCAN", "starting_structure": "a measured one from the Crystallography Open Database"}, "values": {"electron_phonon_coupling_lambda": 0.3, "lambda_by_the_element_that_moves": {"Nb": 0.25, "Sb": 0.05}, "three_lowest_branches_share_of_lambda_percent": 12, "most_strongly_coupled_share_of_the_zone_that_gives_half_of_lambda_percent": 24, "superconducting_temperature_K": 0.0, "superconducting_temperature_at_other_mu_star_K": {"0.10": 0.11, "0.16": 0}, "superconducting_temperature_anisotropic_K": 0.0, "sommerfeld_coefficient_with_phonon_enhancement_mJ_per_K2_per_mol_of_formula_units": 3.7, "states_of_both_spins_at_fermi_level_per_eV_per_atom": 0.3, "plasma_energy_eV": 2.3, "root_mean_square_fermi_speed_1e6_m_per_s": 0.34, "coupling_weighted_logarithmic_mean_phonon_energy_meV": 20, "coupling_weighted_root_mean_square_phonon_energy_meV": 22, "lambda_times_mean_square_phonon_energy_meV2": 140, "phonon_energy_below_which_half_of_lambda_lies_meV": 21, "highest_phonon_energy_meV": 32}, "measured": ["The measured resistivity is 72 μΩ cm, at 300 K, by a four-probe method, on a single crystal (Webb et al., Physical Review B, 1977).", "The measured electron–phonon coupling is 0.3, by McMillan's formula from the critical temperature, from the heat capacity, on a collection of large grains (Knapp et al., Physical Review B, 1976).", "The measured superconducting critical temperature is 0.2 K (quoted by Chen et al., arXiv:2107.14689, 2021).", "A measured resistivity includes scattering by defects, and in a magnet by spins.", "The coupling isn't measured directly. It is fitted to a tunnelling spectrum, or worked out from the critical temperature with an assumed Coulomb repulsion.", "Measured: Sommerfeld coefficient 1.1 mJ/(K²·mol of atoms) (A15, heat capacity).", "Measured: electron–phonon coupling constant 0.3 (A-15, average over Fermi surface, heat capacity).", "Measured: electron–phonon coupling constant 0.3 (A15)."], "ground_state": {"method": "r²SCAN", "program": "dft", "energy_above_hull_meV_per_atom": 0, "magnetic_order": "none"}, "notes_on_the_results": {"notes": ["The values aren't for the structure given, but for the one to which it relaxes again in PBEsol without spin–orbit coupling, where its volume is 2.5% smaller.", "The density of states is averaged over much less than 0.1 eV, and a mean over that range differs from it.", "With an eighth of the points on the mesh for the Fermi surface, λ comes out 3% lower. The full mesh's density of states is within 3% of the converged one. The phonons' own mesh wasn't refined. The phonons were calculated directly at none of the wavevectors that would double the primitive cell, so an instability there could be missed."]}, "run_times": {"this_property": ["PBEsol single point, 2 runs (8 atoms): 4 s (54 k-points) and 8 s (686 k-points) on 4 vCPUs (Intel Xeon 6975P-C).", "PBEsol relaxation (8 atoms, 256 k-points, 5 steps): 10 s on 4 vCPUs (Intel Xeon Platinum 8488C).", "PBEsol+SOC DFPT electron–phonon coupling with its ground state, Boltzmann resistivity and Eliashberg equations (8 atoms, 6×6×6 k-mesh, 3×3×3 q-mesh, 16×16×16 fine k- and q-mesh): 13 min on 60 vCPUs (Intel Xeon).", "Together these used 14 vCPU-hours."]}}